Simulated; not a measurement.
{"title": "H₂O breaking the Ge–Ge chain bond of (*Ge)(*GeH)₂Ge(OH), on Ge(110), with one H on each top Ge atom", "sort": "cleavage of a chain bond", "process": "chemical etching, by neutral molecules or atoms in a vacuum, with no ions, light or solvent", "equation": "(*Ge)(*GeH)₂Ge(OH) + H₂O(g) → (*Ge)(*GeH)Ge(OH)₂ + *GeH₂", "notation": "A star marks an atom that is bound to the rest of the solid, a dot a dangling bond, and (g) one molecule or atom in the gas.", "surface": "Ge(110), with one H on each top Ge atom. On the reacting Ge atom, OH took the place of H.", "molecules": ["H₂O, water"], "series": [{"series": "A molecule breaks one of a surface atom's bonds (the proton's relay: none; the surface: Ge(110), with one H on each top Ge atom; the site: 1; the bond: to *GeH (a chain bond); the atom's end groups: (OH); the atom's bonds to the solid: 3)", "what_changes": "the etchant", "here": "H₂O"}, {"series": "A molecule breaks one of a surface atom's bonds (the etchant: H₂O; the surface: Ge(110), with one H on each top Ge atom; the site: 1; the bond: to *GeH (a chain bond); the atom's end groups: (OH); the atom's bonds to the solid: 3)", "what_changes": "the proton's relay", "here": "none"}, {"series": "A molecule breaks one of a surface atom's bonds (the etchant: H₂O; the proton's relay: none; the surface: Ge(110), with one H on each top Ge atom; the site: 1; the atom's end groups: (OH); the atom's bonds to the solid: 3; the kind of bond: one to the solid)", "what_changes": "the bond", "here": "to *GeH (a chain bond)"}, {"series": "A molecule breaks one of a surface atom's bonds (the etchant: H₂O; the proton's relay: none; the surface: Ge(110), with one H on each top Ge atom; the site: 1; the bond: to *GeH (a chain bond); the atom's bonds to the solid: 3)", "what_changes": "the atom's end groups", "here": "(OH)"}, {"series": "A molecule breaks one of a surface atom's bonds (the etchant: H₂O; the proton's relay: none; the atom's end groups: (OH); the atom's bonds to the solid: 3; the kind of bond: one to the solid)", "what_changes": "the surface and its site, and where an atom has unlike bonds the one that breaks", "here": "Ge(110), with one H on each top Ge atom; site 1; (*Ge)(*GeH)₂Ge(OH); bond to *GeH (a chain bond)"}, {"series": "A molecule breaks one of a surface atom's bonds (the etchant: H₂O; the proton's relay: none; the surface: Ge(110), with one H on each top Ge atom; the site: 1; the atom's end groups at first: (OH); the kind of bond: one to the solid; the earlier steps' gas: H₂O)", "what_changes": "the number of earlier steps on that atom, and where an atom has unlike bonds the one that breaks", "here": "0, (*Ge)(*GeH)₂Ge(OH), bond to *GeH (a chain bond)"}], "method": {"slab": "The slab was cut from the bulk crystal, with 5 atomic layers and an H-capped back. The lowest layer and its H are held. For this record DFT relaxed all but the 24 held atoms of the slab's 85 (Ge₆₀H₂₄O), in a periodic cell of 12.00 by 11.31 Å at 90° (1.36 nm²) that is 27.5 Å high. The cell's sides and the held atoms' places were set beforehand, with our DFT code, another plane-wave PAW code.", "dft": "Plane-wave PAW DFT in VASP 6.6.1, with a cutoff of 500 eV, a 2×2 mesh of k-points shifted from Γ by 0.5 and 0.5 of a step, Gaussian smearing of 0.01 eV and a dipole correction. Each gas is one molecule in a box, at the same cutoff. The PAW datasets are VASP's Ge_GW, Ge_d, H_GW and O_GW_new, whose projectors are applied in real space on slabs. Of an element's two, the one with the d shell as valence is for its atoms in the bonds that the search named, those that leave, those bound to N, O or F before the step, and a gas's. Structures were converged on r²SCAN+rVV10's own forces, to 0.045 eV/Å unless a doubt says otherwise, by our optimiser, in which a learned potential only chooses the next point. Each energy is then a single point from a fresh start, with its total moment held at a whole number. Where a closed shell on a slab had orbitals that polarise easily, or a narrow gap, a start with opposed moments was tried too, and a triplet if that won, if the gap was narrow or, in r²SCAN+rVV10, if one atom had filled and empty levels close together. A molecule with a small gap was tried at other total moments. Other methods began from r²SCAN+rVV10's moments, and on a slab kept an open shell's total. The lowest state is given, and that search can miss a lower one. The values in HSE06-D3(BJ), rev-vdW-DF2 and RPBE are such single points on r²SCAN+rVV10's structures, and not those methods' own minima or saddles. RPBE has no dispersion term, so can put a state that dispersion binds, as it does a large adsorbed molecule, far too high. Short launches in RPBE start each run, seed its spins, and print the charges of r²SCAN+rVV10's orbitals, which they then hold still. Their energies and forces, of which VASP can warn, aren't used. HSE06's exact exchange is on VASP's coarser grid (PRECFOCK = Fast), which by an estimate puts about 1% of such cases off by 0.02 to 0.05 eV, or over 10% of a small value.", "search": "Paths were searched with the potential PET-MAD (PET-MAD-S 1.6, learned from r²SCAN without spin), with D3(BJ) added. From 2 choices of reacting atoms it relaxed 113 poses with the bonds half made, tried to climb from 8 of them to saddles, and drove the bonds from 10 other starts, and found 10 paths, repeats included. 4 of the lowest paths were then tried in DFT. The record gives one that runs downhill from the gas if there is one, and otherwise the lowest, preferring those without side reactions. Each saddle has a negative curvature in DFT, and was followed down on both sides. A lower path, or another reaction altogether, may exist. Any barrier between the gas and the path's start wasn't searched for in DFT. Beside those counts, a second search from 23 new starts, with another learned potential, offered DFT one further path. The path that is given came from it. The lowest product was also sought by a second search, from new starts.", "clusters": "A value “on a cluster” is the slab's in HSE06-D3(BJ), plus the named method's less HSE06-D3(BJ)'s on H16Ge6O2, which is cut from each structure around the reacting atoms, with H on its 10 cut bonds. A gas is its own cluster. Those runs are PySCF's, all-electron and scalar-relativistic (X2C), with density fitting and no counterpoise correction. The functionals are in x2c-TZVPPall with added diffuse functions, and the VV10 and rVV10 terms are evaluated on densities that were converged without them. Whatever the cluster leaves out, such as most of a molecule's binding by dispersion, stays the hybrid's. As a test of the cut, the change from r²SCAN+rVV10 to HSE06-D3(BJ) in the barrier differs by 0.01 eV between cluster and slab, or 1% of that value. In six steps of deposition, ωB97M-V's values on a cluster lay a mean 0.07 eV (6%) from its values on the whole slab in our DFT code, mostly binding more, and 0.19 eV (25%) for one adsorption.", "zero_point_terms": "They are harmonic, from the vibrations of 14 atoms at and around the reacting bonds, with all the others held. DFT's are from central differences of 0.03 Å, which soften the turning of an X–H, so that a free H₂'s or HF's reads up to about 200i cm⁻¹. "}, "known_errors": ["Where 17 saddles from the same search were set against experiments, mostly for small molecules on silicon and metals, r²SCAN+rVV10's energy from the gas was off by 0.38 eV on average (70% of their mean size), and too low in 16. Against seven measured activation energies of eliminations from silanes, halodisilanes and germanes in the gas, r²SCAN+rVV10 with zero-point terms was off by 0.18 eV on average (8%), and missed our mark on the changes between like reactions (0.28 eV off, or about 100% of their mean size). On those molecules ωB97M-V (7%) and CCSD(T) (5%) met our marks. The highest step of one atom's removal didn't predict the measured activation energies of eight whole etches of Si and SiO₂, and missed our mark. Three of those, all by halogens or their atoms, had a stage for which no path to a stable product was found, and the other five were off by 0.8 eV on average (about 80%). These checks, and any counts of repeated searches, are from calculations in our DFT code, another code. The quickest 26 of 28 steps that were searched afresh in both codes had the same sort of outcome, though in one a search found only a part of the path. Their r²SCAN+rVV10 barriers and other energies differed by a mean 0.018 eV (under 2%), and by at most 0.05 eV but for two reaction energies (0.13 and 0.28 eV), whose searches probably found different products. The other 2 weren't compared.", "In a random 44 steps with a whole barrier, a harder search from another seed moved that by a mean 0.04 eV (3%), and lowered no highest saddle by over 0.05 eV, but in two it found only a barrier 0.3 or 0.5 eV (5 or 48%) higher. Of eight with a partial or stray path, it lowered one by 1.05 eV (75% of those barriers' mean). Of 11 with no barrier, it gave a saddle in one. ", "Energies are electronic ones, extrapolated to no smearing, with no zero-point, thermal or entropy terms and no spin–orbit coupling. They hold for this slab and coverage, and the slab's size wasn't varied for this case."], "reacting_bonds": {"mechanism_searched": "The reacting Ge atom gains OH, and the Ge atom from which it parts gains H.", "site_and_mechanism": "directly", "bonds_to_form": ["Ge49–O86", "Ge57–H87"], "bonds_to_break": ["O86–H87", "Ge49–Ge57"]}, "outcome": "One saddle was found on the path.", "values": [{"quantity": "barrier", "definition": "The energy of the saddle less that of the path's start.", "eV": {"r²SCAN+rVV10": 2.05, "HSE06-D3(BJ)": 2.22, "rev-vdW-DF2": 2.05, "RPBE": 2.43, "ωB97M-V on a cluster": 2.25}, "agreement": "The slab's 3 methods with dispersion span 0.17 eV, or 8% of r²SCAN+rVV10's value.", "zero_point_term_to_add_eV": {"r²SCAN+rVV10": -0.11}}, {"quantity": "saddle's energy from the gas", "definition": "The energy of the saddle less that of the reactants apart. It's negative where the saddle lies below the gas's level.", "eV": {"r²SCAN+rVV10": 1.69, "HSE06-D3(BJ)": 1.88, "rev-vdW-DF2": 1.7, "RPBE": 2.32, "ωB97M-V on a cluster": 1.9}, "agreement": "The slab's 3 methods with dispersion agree on the sign, and span 0.19 eV, or 11% of r²SCAN+rVV10's value. RPBE, without dispersion, has the same sign as r²SCAN+rVV10.", "zero_point_term_to_add_eV": {"r²SCAN+rVV10": -0.04}}, {"quantity": "reverse barrier", "definition": "The energy of the saddle less that of the path's end.", "eV": {"r²SCAN+rVV10": 0.85, "HSE06-D3(BJ)": 0.9, "rev-vdW-DF2": 0.78, "RPBE": 0.8, "ωB97M-V on a cluster": 1.06}, "agreement": "The slab's 3 methods with dispersion span 0.12 eV, or 14% of r²SCAN+rVV10's value.", "zero_point_term_to_add_eV": {"r²SCAN+rVV10": -0.05}}, {"quantity": "adsorption energy", "definition": "The energy of the path's start less that of the reactants apart. It's negative where the gas binds, before it reacts. Only places near the reacting sites were searched.", "eV": {"r²SCAN+rVV10": -0.37, "HSE06-D3(BJ)": -0.34, "rev-vdW-DF2": -0.35, "RPBE": -0.11, "ωB97M-V on a cluster": -0.35}, "agreement": "The slab's 3 methods with dispersion agree on the sign, and span 0.03 eV, or 8% of r²SCAN+rVV10's value. RPBE, without dispersion, has the same sign as r²SCAN+rVV10.", "zero_point_term_to_add_eV": {"r²SCAN+rVV10": 0.07}}, {"quantity": "reaction energy", "definition": "The energy of the path's end less that of the reactants apart. It's negative where the step releases energy. The product is the minimum in which this path ends, and may not be the lowest.", "eV": {"r²SCAN+rVV10": 0.84, "HSE06-D3(BJ)": 0.98, "rev-vdW-DF2": 0.93, "RPBE": 1.52, "ωB97M-V on a cluster": 0.84}, "agreement": "The slab's 3 methods with dispersion agree on the sign, and span 0.14 eV, or 17% of r²SCAN+rVV10's value. RPBE, without dispersion, has the same sign as r²SCAN+rVV10.", "zero_point_term_to_add_eV": {"r²SCAN+rVV10": 0.01}}], "rate_constants": {"about": "log₁₀ of rates in s⁻¹ over one saddle at one site, by harmonic transition-state theory. Each takes its method's energies, and r²SCAN+rVV10's quantum vibrations of the atoms that the zero-point terms cover, with those under 50 cm⁻¹ raised to that. The spread is that of the methods with dispersion. It isn't the whole error, since tunnelling, other paths, anharmonic motion and the other atoms' entropy are left out. None is given where a barrier is too low for the theory, or from a molecule that the method binds by under 3kT. They haven't been checked against measurements, and aren't rates of growth or etching.", "tables": [{"of": "From the gas over the saddle. It's for a free site and an ideal gas at 1 Torr, and holds while adsorbed molecules mostly desorb again. None is given where they would mostly fill the site.", "rates": [{"celsius": 25, "log10_per_second": {"r²SCAN+rVV10": -25.6, "HSE06-D3(BJ)": -28.8, "rev-vdW-DF2": -25.9, "RPBE": -36.3, "ωB97M-V on a cluster": -29.2}, "spread_in_decades": 3.6}, {"celsius": 250, "log10_per_second": {"r²SCAN+rVV10": -13.9, "HSE06-D3(BJ)": -15.7, "rev-vdW-DF2": -14.0, "RPBE": -20.0, "ωB97M-V on a cluster": -15.9}, "spread_in_decades": 2.0}, {"celsius": 600, "log10_per_second": {"r²SCAN+rVV10": -7.5, "HSE06-D3(BJ)": -8.6, "rev-vdW-DF2": -7.6, "RPBE": -11.1, "ωB97M-V on a cluster": -8.7}, "spread_in_decades": 1.2}]}, {"of": "From the path's start over the saddle. The molecule can desorb instead, so this doesn't rank gases by how readily they react.", "rates": [{"celsius": 25, "log10_per_second": {"r²SCAN+rVV10": -21.8, "HSE06-D3(BJ)": -24.6, "rev-vdW-DF2": -21.7, "RPBE": null, "ωB97M-V on a cluster": -25.1}, "spread_in_decades": 3.4}, {"celsius": 250, "log10_per_second": {"r²SCAN+rVV10": -7.9, "HSE06-D3(BJ)": -9.5, "rev-vdW-DF2": -7.9, "RPBE": null, "ωB97M-V on a cluster": -9.8}, "spread_in_decades": 1.9}, {"celsius": 600, "log10_per_second": {"r²SCAN+rVV10": -0.6, "HSE06-D3(BJ)": -1.5, "rev-vdW-DF2": -0.6, "RPBE": null, "ωB97M-V on a cluster": -1.7}, "spread_in_decades": 1.1}]}, {"of": "Backwards from the path's end over the saddle.", "rates": [{"celsius": 25, "log10_per_second": {"r²SCAN+rVV10": -1.4, "HSE06-D3(BJ)": -2.1, "rev-vdW-DF2": -0.1, "RPBE": -0.5, "ωB97M-V on a cluster": -4.9}, "spread_in_decades": 4.8}, {"celsius": 250, "log10_per_second": {"r²SCAN+rVV10": 4.4, "HSE06-D3(BJ)": 4.0, "rev-vdW-DF2": 5.2, "RPBE": 5.0, "ωB97M-V on a cluster": 2.4}, "spread_in_decades": 2.8}, {"celsius": 600, "log10_per_second": {"r²SCAN+rVV10": 7.5, "HSE06-D3(BJ)": 7.3, "rev-vdW-DF2": 8.0, "RPBE": 7.9, "ωB97M-V on a cluster": 6.3}, "spread_in_decades": 1.7}]}]}, "notes": ["A separate search over sites and conformers found no product of this equation alone that lies more than 0.05 eV below this path's."], "states": {"about": "All of these are r²SCAN+rVV10's, unless a key names another method. An atom's number is its place in the cell, and a bonded neighbour is any atom within about 1.3 times the sum of the covalent radii, which at a saddle can be a mere contact. Energies count from the surface before the step, with any arriving gas far away. An imaginary wavenumber is from DFT's curvature along a direction that the optimiser's model gave, so its size is roughly a lower limit. Stiff vibrations are the harmonic ones above 1300 cm⁻¹, of the atoms around the reacting bonds alone. A slab's gap and edges are those of the whole thin slab at its k-points, surface states and underside included, so they aren't the material's own. Those points omit Γ, so they can overstate even the slab's gap, and serve only to compare states. Where a molecule has no bound empty level, its LUMO is a state of its box. The dipole is the whole cell's, and is positive where its positive end is on top. Bader's charges are left out where their basins were doubtful, and on a slab with covalent bonds between like atoms, where their signs can mislead. Hirshfeld's are on another scale, and are usually several times smaller. ", "in_order": [{"state": "the surface before the step", "is": "a minimum", "lengths_Å": {"Ge49–Ge57": 2.43}, "stiff_vibrations_per_cm": [2044, 2048, 2074, 3739], "bonded_neighbours_Å": {"Ge49": "O84 1.81, Ge57 2.43, Ge55 2.44, Ge45 2.45", "Ge57": "H80 1.54, Ge51 2.43, Ge49 2.43, Ge40 2.44"}, "hirshfeld_charges_e": {"Ge49": 0.17, "Ge57": 0.06}, "gap_eV": {"r²SCAN+rVV10": 2.12, "HSE06-D3(BJ)": 2.47}, "band_edges_from_the_vacuum_eV": {"r²SCAN+rVV10": {"highest_filled": -5.13, "lowest_empty": -3.0}, "HSE06-D3(BJ)": {"highest_filled": -5.3, "lowest_empty": -2.84}}, "dipole_e_Å": -0.13}, {"state": "the arriving gas", "is": "a molecule of H₂O", "lengths_Å": {"O86–H87": 0.96}, "stiff_vibrations_per_cm": [1629, 3778, 3882], "bonded_neighbours_Å": {"O86": "H87 0.96, H88 0.96", "H87": "O86 0.96"}, "hirshfeld_charges_e": {"O86": -0.31, "H87": 0.15}, "homo_lumo_gap_eV": {"r²SCAN+rVV10": 7.19, "HSE06-D3(BJ)": 7.95}}, {"state": "the path's start", "is": "a minimum", "energy_eV": -0.37, "lengths_Å": {"Ge49–O86": 3.76, "Ge57–H87": 3.98, "O86–H87": 0.96, "Ge49–Ge57": 2.44}, "stiff_vibrations_per_cm": [1645, 2041, 2066, 2115, 3554, 3733, 3835], "bonded_neighbours_Å": {"Ge49": "O84 1.83, Ge57 2.44, Ge55 2.44, Ge45 2.44", "Ge57": "H80 1.54, Ge51 2.43, Ge49 2.44, Ge40 2.46", "O86": "H87 0.96, H88 0.97", "H87": "O86 0.96"}, "hirshfeld_charges_e": {"Ge49": 0.17, "Ge57": 0.07, "O86": -0.3, "H87": 0.15}, "gap_eV": {"r²SCAN+rVV10": 2.11, "HSE06-D3(BJ)": 2.46}, "dipole_e_Å": -0.05}, {"state": "the saddle", "is": "a saddle", "energy_eV": 1.69, "lengths_Å": {"Ge49–O86": 1.91, "Ge57–H87": 1.79, "O86–H87": 1.19, "Ge49–Ge57": 3.55}, "angles_deg": {"H87–O86–Ge49": 99, "Ge57–Ge49–O86": 55, "O86–H87–Ge57": 151, "Ge49–Ge57–H87": 38}, "imaginary_wavenumber_per_cm": 679, "stiff_vibrations_per_cm": [1346, 2019, 2046, 2053, 3672, 3688], "bonded_neighbours_Å": {"Ge49": "O84 1.80, O86 1.91, Ge55 2.43, Ge45 2.46", "Ge57": "H80 1.55, H87 1.79, Ge40 2.43, Ge51 2.45", "O86": "H88 0.97, H87 1.19, Ge49 1.91", "H87": "O86 1.19, Ge57 1.79"}, "hirshfeld_charges_e": {"Ge49": 0.3, "Ge57": -0.02, "O86": -0.19, "H87": 0.03}, "gap_eV": {"r²SCAN+rVV10": 2.02, "HSE06-D3(BJ)": 2.38}, "dipole_e_Å": 0.11}, {"state": "the path's end", "is": "a minimum", "energy_eV": 0.84, "lengths_Å": {"Ge49–O86": 1.8, "Ge57–H87": 1.53, "O86–H87": 2.41, "Ge49–Ge57": 3.62}, "stiff_vibrations_per_cm": [2046, 2085, 2094, 2111, 3731, 3744], "bonded_neighbours_Å": {"Ge49": "O84 1.80, O86 1.80, Ge45 2.46, Ge55 2.47", "Ge57": "H87 1.53, H80 1.54, Ge40 2.42, Ge51 2.43", "O86": "H88 0.97, Ge49 1.80", "H87": "Ge57 1.53"}, "hirshfeld_charges_e": {"Ge49": 0.31, "Ge57": 0.11, "O86": -0.29, "H87": -0.07}, "gap_eV": {"r²SCAN+rVV10": 2.05, "HSE06-D3(BJ)": 2.4}, "dipole_e_Å": -0.05}]}, "structures": {"about": "Positions in Å of the reacting groups and the atoms that hold them, with the vacuum along +z. The minima and saddles are r²SCAN+rVV10's. The slab is periodic in its plane, so two bonded atoms may be printed a cell apart.", "the path's start": "Ge40 8.00 4.21 13.26; Ge45 6.01 -0.01 13.20; Ge49 6.00 1.43 15.16; Ge51 10.01 1.40 15.25; Ge55 3.99 2.82 15.21; Ge57 8.02 2.79 15.27; H80 7.98 3.73 16.49; O84 6.02 0.35 16.64; O86 8.15 1.10 18.23; H87 7.80 1.50 19.03; H88 7.37 0.70 17.80", "the saddle": "Ge40 8.04 4.24 13.26; Ge45 6.00 -0.11 13.25; Ge49 5.45 1.00 15.38; Ge51 9.96 1.54 15.19; Ge55 3.96 2.91 15.22; Ge57 8.21 3.23 15.47; H80 9.09 4.32 16.14; O84 4.60 -0.09 16.53; O86 6.85 0.99 16.69; H87 7.29 2.07 16.48; H88 6.42 0.84 17.55", "the path's end": "Ge40 8.05 4.30 13.18; Ge45 5.96 -0.08 13.25; Ge49 5.61 0.96 15.44; Ge51 9.96 1.47 15.25; Ge55 4.03 2.85 15.26; Ge57 8.37 3.30 15.36; H80 9.11 4.38 16.17; O84 4.73 -0.14 16.56; O86 7.14 0.79 16.38; H87 7.01 3.17 16.05; H88 6.92 0.20 17.11"}, "run_times": ["relaxations with the learned potential PET-MAD and D3(BJ) (85 atoms): 67 s on 8 vCPUs (AMD EPYC).", "search for the step's paths with the learned potential PET-MAD and D3(BJ) (88 atoms): 2,398 s on 16 vCPUs (AMD EPYC).", "starts for a second search with the learned potential PET-MAD and D3(BJ) (88 atoms): 265 s on 8 vCPUs (AMD EPYC).", "searches for saddles and their ends with a learned potential, and not DFT (88 atoms): 77 s on one shared H100.", "single points on a second search's paths with the learned potential PET-MAD and D3(BJ) (88 atoms): 40 s on 4 vCPUs (AMD EPYC).", "search for the lowest product with the learned potential PET-MAD and D3(BJ) (88 atoms): 372 s on 16 vCPUs (AMD EPYC).", "first guesses at the step's saddles with the learned potential PET-MAD and D3(BJ) (88 atoms): 260 s on 16 vCPUs (AMD EPYC).", "relaxations with a learned potential, and not DFT (88 atoms): 18 s on one shared H100.", "checks of the proposed structures with the learned potential PET-MAD and D3(BJ) (88 atoms): 17 s on 8 vCPUs (AMD EPYC).", "single points of a molecule or a capped cluster in HSE06-D3(BJ), ωB97M-V, r²SCAN+rVV10, in a triple-zeta basis, in PySCF, 4 runs (21 to 24 atoms): 155 to 275 s each on 16 vCPUs (AMD EPYC, Intel Xeon).", "single points of a molecule or a capped cluster in HSE06-D3(BJ), ωB97M-V, r²SCAN+rVV10, in a triple-zeta basis, in PySCF (3 atoms): 12 s on 8 vCPUs (AMD EPYC)."]}